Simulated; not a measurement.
{"formula": "Ba2ZnSn3", "space_group": "Pmm2", "property": "Mössbauer parameters", "of": {"nucleus": "119Sn"}, "method": {"name": "r²SCAN", "program": "dft", "known_error": "In our tests its isomer shifts missed 27 measured ones by 0.12 mm/s on average, and its splittings were typically a quarter off, and too large for tin(II)."}, "notes": ["The parameters are for atoms at rest. Velocities are for the γ ray of 23.87 keV. The splitting has the sign of eQVzz, for the excited level's tabulated quadrupole moment Q of −132 mb (Stone, IAEA, INDC(NDS)-0833, 2021). A site's number counts its element's sites in the structure's order.", "The isomer shift is against CaSnO₃ or SnO₂, from the density at the nucleus by a straight line that is fitted to the measured shifts of 27 sites. How well it ranks similar crystals hasn't been tested.", "Spin–orbit coupling is left out, which can move the gradients at and beside Sn. In our tests it moved some heavy elements' by next to nothing, and Bi's in Bi₂Se₃ by over half.", "Where the asymmetry is near 1, the signs and Vzz's axis say little."], "values": {"sites": {"Sn1": {"isomer_shift_mm_per_s": 2.0, "quadrupole_splitting_mm_per_s": 1.55, "Vzz_1e21_V_per_m2": -16.8, "asymmetry": 0.85, "Vzz_axis": "along b"}, "Sn2": {"isomer_shift_mm_per_s": 1.99, "quadrupole_splitting_mm_per_s": 1.52, "Vzz_1e21_V_per_m2": -18.1, "asymmetry": 0.26, "Vzz_axis": "along b"}, "Sn3": {"isomer_shift_mm_per_s": 1.91, "quadrupole_splitting_mm_per_s": -1.43, "Vzz_1e21_V_per_m2": 17.0, "asymmetry": 0.3, "Vzz_axis": "along c (towards a neighbouring Sn)"}}, "mean_isomer_shift_mm_per_s": 1.97}, "structure": {"cell": {"a": 4.759, "b": 5.162, "c": 8.193}, "sites": [["Ba", "1a", 0, 0, 0], ["Ba", "1c", 0.5, 0, 0.4844], ["Zn", "1b", 0, 0.5, 0.6703], ["Sn", "1b", 0, 0.5, 0.3488], ["Sn", "1d", 0.5, 0.5, 0.1539], ["Sn", "1d", 0.5, 0.5, 0.8034]], "relaxed_in": "r²SCAN", "starting_structure": "a calculated one from the Alexandria database"}, "ground_state": {"method": "r²SCAN", "program": "dft", "energy_above_hull_meV_per_atom": 41, "magnetic_order": "none"}, "notes_on_the_results": {"notes": ["By Löwdin's projections, Sn1's valence shell holds 1.41 s and 3.03 p electrons, of which the p orbital along the axis of Vzz holds 1.19 electrons, and the two across it 0.92 each on average; Sn2's valence shell holds 1.34 s and 2.82 p electrons, of which the p orbital along the axis of Vzz holds 1.16 electrons, and the two across it 0.83 each on average; Sn3's valence shell holds 1.47 s and 3.29 p electrons, of which the p orbital along the axis of Vzz holds 0.87 electrons, and the two across it 1.21 each on average. These counts move charge from anions to cations, so they compare only between sites with like neighbours, and to about 0.03 electron. In our tests such counts followed large changes of a gradient, but not always those of about 10%. In a few test crystals an s electron was worth about +3.6 mm/s of shift, and a p electron −0.4.", "The remaining notes are on the crystal's structure and ground state.", "Another structure of this formula, one from Alexandria in space group Fmmm, lies 14 meV per atom below the crystal."]}, "run_times": {"this_property": ["r²SCAN single point with electric field gradients, 2 runs (6 atoms): 14 s (972 k-points) and 18 s (1,848 k-points) on 16 vCPUs (AMD EPYC).", "r²SCAN single point (6 atoms, 432 k-points): 25 s on 4 vCPUs (AMD EPYC).", "Together these used 10 vCPU-minutes."]}}